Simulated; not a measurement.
{"film": "amorphous In–Ga–Zn oxide (In:Ga:Zn = 1:3:2)", "defect": "an oxygen vacancy", "method": "Plane-wave PAW DFT in VASP 6.6.1, with the potentials In_d, Ga_d_GW, Zn, O and H, at 450 eV, in a periodic amorphous cell of about 72 metal atoms, made self-consistent at the one k-point (¼, ¼, ¼). Each run begins with a rough one in PBEsol, which in a charged cell gives a BRMIX warning, as it starts from neutral atoms. Every run is a single point at a structure that r²SCAN relaxed in our DFT code, in a cell that a learned potential had quenched. A defect's structure is a minimum from a search about one site. It needn't be the lowest there, nor its charge the stable one. The cell has one defect for about 100 O, and a uniform background cancels any charge. Its O are matched to the perfect film's by the least movement, which also names any vacant site, and a distance from the defect is from the nearest of that site and its H. r²SCAN and LAK are meta-GGAs, and HSE06 is a screened hybrid. A hyperfine coupling, as ESR or ENDOR sees it, is between the cell's one unpaired electron and a nucleus, with the atoms at rest, scalar relativity and no spin–orbit coupling. It has an isotropic (Fermi contact) part and a dipolar one, and its principal values include both. The core's polarisation is included for O, and left out for the metals. The nuclear g-factors are 5.586 for ¹H, −0.758 for ¹⁷O, 1.231 for ¹¹⁵In, 1.344 for ⁶⁹Ga and 0.350 for ⁶⁷Zn, from PySCF's table. An atom's spin is that within its own sphere, so the atoms' spins add up to less than one, and H's small sphere holds only about 37% of a neutral H atom's. The spread is the share of the atoms over which the spin lies, by the participation ratio of their spins' sizes. The pattern's standard deviation is that in field of all the ESR lines together, resolved splittings included, from the couplings of all the cell's In, Ga and H, taken as those isotopes, over all directions, at a g of 2 and in a much greater field. It isn't one line's width, and where one nucleus gives most of it, ESR may see separate lines. In, Ga and Zn count as bonded to O within 2.65, 2.35 and 2.5 Å, and to H within 2.45, 2.2 and 2.25, and H to O within 1.3.", "film's_making": "The film is modelled by 8 cubic, periodic and stoichiometric cells of 168 atoms, with no surface and no hydrogen of their own. A learned potential cooled each from a melt, at 10 K/ps from 1,900 to 700 K, at no pressure. r²SCAN relaxed the cells to zero pressure, though a cube keeps a shear stress of about 1 GPa, and aged them: it put a vacancy (neutral, and +2) or a proton at each O, or a hydride beside each metal atom, relaxed, undid that and relaxed again, and kept any form that was over 0.04 eV lower with no O–O or metal–metal bond. A wider search can still find lower ones. A sputtered or ALD film isn't made so, and its structure may differ.", "known_errors": "Such a form is almost never the stable one, and many sites have none. Of about 2,100, 99% lay over the mean of the two neighbouring charges in HSE06, and a neutral H atom by 1.7 to 3.2 eV. In eight small radicals in r²SCAN, each element's largest principal values were on average within 3% of those of PySCF with all electrons. In another, whose spin lies in a p orbital of O, r²SCAN's isotropic part there was 50% too large, and HSE06's 4%. At a Zn with spin in its d shell, the core's term that is left out can exceed the isotropic coupling. In six defects' cells in r²SCAN, four k-points moved the largest isotropic coupling by at most 3%, though in three the gap closed, so a larger cell, which wasn't tried, might not hold the electron so. LAK's and HSE06's values are at r²SCAN's structure, and would differ at their own. No second code has repeated a film.", "lab_check": "Against the largest principal values at ten nuclei, of interstitial Zn in ZnSe, H in CaF₂, muonium in MgO and the radicals ZnH, GaO and InO, HSE06's median miss was 5%, with eight within 30%, which passes our bars of 15% and three quarters. r²SCAN's was 5%, and LAK's 6%. But the only Ga and In among them, in GaO and InO, were 46 and 68% too small in HSE06, 30 and 44% in r²SCAN, and 10 and 12% in LAK. We found no measured coupling of a vacancy, or in a film.", "series": "Hyperfine couplings: oxygen vacancies in amorphous In–Ga–Zn oxide (In:Ga:Zn = 1:3:2)", "cell": {"name": "cell 4, site 126", "atoms_with_no_defect": "In12 Ga36 Zn24 O96", "side_Å": 12.92, "film's_density_g/cm³": 5.48}, "charge": "+1", "metals_about_the_vacant_site_in_the_perfect_film": "InGaZn2", "atoms_within_4_Å_of_the_defect_or_described_below,_by_their_numbers_in_this_cell,_xyz_in_Å": "the vacant site: 0.00 0.00 0.00; Ga 37: -0.58 -0.40 -1.46; Zn 67: 1.37 -0.45 1.05; O 133: -0.03 1.44 1.87; O 149: -2.13 -1.19 -0.86; In 10: 0.17 2.63 0.15; Zn 64: -1.56 -1.00 2.13; O 98: 0.21 -2.02 -2.00; O 138: 0.42 -1.51 2.40; O 90: 1.86 2.00 -0.93; O 93: -1.57 2.41 -0.76; O 139: 2.51 -1.60 0.01; O 127: -1.20 0.55 -2.87; O 163: 2.70 0.96 1.67; O 162: -2.88 0.38 1.75; Ga 12: 2.03 -2.09 -1.74; Zn 51: -1.32 -3.09 -0.54; Ga 23: -3.47 -0.47 0.17; O 76: -1.82 -2.77 1.34; Ga 39: 1.45 1.66 2.93; Zn 55: -1.97 1.98 2.51; Ga 43: 3.31 2.09 0.21; Zn 65: -0.72 -3.15 -3.40", "about_this_form": ["The perfect film here is a lower form of the cell, to which the search for this defect led."], "electrons": "one more than O²⁻, OH⁻, H⁻ and H₂ need", "spin's_spread": {"r²SCAN": 0.036, "LAK": 0.037, "HSE06": 0.032}, "atom_with_the_most_spin_in_its_sphere": {"r²SCAN": "Ga 37", "LAK": "Ga 37", "HSE06": "Ga 37"}, "nuclei,_which_are_any_H_and_the_atoms_with_the_most_spin_or_contact_density": [{"nucleus": "⁶⁹Ga of atom 37", "neighbours": "O at 1.81, 1.84 and 1.88 Å; nearest metal Zn at 2.93 Å", "from_the_defect_Å": 1.62, "in_the_perfect_film": "O at 1.81, 1.82, 1.84 and 1.84 Å; nearest metal Zn at 3.03 Å", "moved_from_there_Å": 0.31, "spin_in_s,_p_and_d": {"r²SCAN": "0.108 0.114 0.004", "LAK": "0.110 0.112 0.003", "HSE06": "0.110 0.116 0.007"}, "isotropic_coupling_MHz": {"r²SCAN": 2081, "LAK": 2149, "HSE06": 2098}, "principal_values_MHz": {"r²SCAN": [2007, 2010, 2225], "LAK": [2072, 2075, 2302], "HSE06": [2022, 2025, 2249]}}, {"nucleus": "¹⁷O of atom 149", "neighbours_(and_how_many_O_each_metal_has)": "Ga at 1.84 Å (4 O), Ga at 1.84 Å (3 O), Zn at 2.09 Å (5 O)", "from_the_defect_Å": 2.59, "in_the_perfect_film": "Ga at 1.84 Å (4 O), Ga at 1.86 Å (4 O), Zn at 2.12 Å (5 O)", "moved_from_there_Å": 0.39, "spin_in_s,_p_and_d": {"r²SCAN": "0.004 0.058 0.000", "LAK": "0.004 0.062 0.000", "HSE06": "0.004 0.057 0.000"}, "isotropic_coupling_MHz": {"r²SCAN": -32.7, "LAK": -34.8, "HSE06": -31.8}, "principal_values_MHz": {"r²SCAN": [-20.7, -21.0, -56.5], "LAK": [-23.1, -23.2, -58.2], "HSE06": [-19.7, -20.2, -55.4]}}, {"nucleus": "¹⁷O of atom 98", "neighbours_(and_how_many_O_each_metal_has)": "Ga at 1.84 Å (4 O), Ga at 1.88 Å (3 O), Zn at 2.03 Å (4 O), Zn at 2.37 Å (5 O)", "from_the_defect_Å": 2.85, "in_the_perfect_film": "Ga at 1.81 Å (4 O), Ga at 1.82 Å (4 O), Zn at 1.98 Å (4 O)", "moved_from_there_Å": 0.16, "spin_in_s,_p_and_d": {"r²SCAN": "0.006 0.054 0.000", "LAK": "0.006 0.056 0.000", "HSE06": "0.006 0.051 0.000"}, "isotropic_coupling_MHz": {"r²SCAN": -53.1, "LAK": -54.0, "HSE06": -53.1}, "principal_values_MHz": {"r²SCAN": [-41.9, -42.3, -75.2], "LAK": [-43.3, -43.5, -75.3], "HSE06": [-41.8, -42.5, -74.8]}}, {"nucleus": "⁶⁷Zn of atom 67", "neighbours": "O at 1.92, 1.96, 2.03 and 2.49 Å; nearest metal Ga at 2.82 Å", "from_the_defect_Å": 1.78, "in_the_perfect_film": "O at 1.90, 1.98, 1.99 and 1.99 Å; nearest metal Zn at 2.78 Å", "moved_from_there_Å": 0.24, "spin_in_s,_p_and_d": {"r²SCAN": "0.018 0.022 0.010", "LAK": "0.016 0.021 0.011", "HSE06": "0.019 0.023 0.008"}, "isotropic_coupling_MHz": {"r²SCAN": 81.3, "LAK": 70.1, "HSE06": 82.2}, "principal_values_MHz": {"r²SCAN": [75.5, 77.2, 91.1], "LAK": [63.9, 65.6, 80.9], "HSE06": [76.5, 78.0, 92.2]}}, {"nucleus": "⁶⁷Zn of atom 65", "neighbours": "O at 1.93, 2.03, 2.03 and 2.05 Å; nearest metal Ga at 2.73 Å", "from_the_defect_Å": 4.69, "in_the_perfect_film": "O at 1.93, 1.98, 1.99 and 2.06 Å; nearest metal Ga at 2.74 Å", "moved_from_there_Å": 0.07, "spin_in_s,_p_and_d": {"r²SCAN": "0.003 0.003 0.003", "LAK": "0.002 0.003 0.003", "HSE06": "0.003 0.003 0.002"}, "isotropic_coupling_MHz": {"r²SCAN": 11.7, "LAK": 10.6, "HSE06": 10.7}, "principal_values_MHz": {"r²SCAN": [10.6, 11.1, 13.5], "LAK": [9.5, 10.0, 12.4], "HSE06": [9.8, 10.1, 12.2]}}, {"nucleus": "¹¹⁵In of atom 10", "neighbours": "O at 1.98, 2.07, 2.11 and 2.11 Å; nearest metal Zn at 3.07 Å", "from_the_defect_Å": 2.64, "in_the_perfect_film": "O at 1.98, 2.11, 2.13, 2.19 and 2.25 Å; nearest metal Ga at 3.13 Å", "moved_from_there_Å": 0.39, "spin_in_s,_p_and_d": {"r²SCAN": "-0.001 -0.002 0.001", "LAK": "-0.002 -0.003 0.001", "HSE06": "-0.001 -0.002 0.001"}, "isotropic_coupling_MHz": {"r²SCAN": -32.8, "LAK": -44.3, "HSE06": -28.7}, "principal_values_MHz": {"r²SCAN": [-31.4, -33.2, -33.9], "LAK": [-42.8, -44.8, -45.5], "HSE06": [-26.2, -29.6, -30.2]}}], "ESR_pattern's_standard_deviation_mT": {"whole": {"r²SCAN": 83.4, "LAK": 86.1, "HSE06": 84.0}, "without_the_nucleus_that_adds_most": {"r²SCAN": 4.9, "LAK": 5.2, "HSE06": 4.3}}, "run_times": ["r²SCAN single point with spin, and hyperfine couplings, in VASP (167 atoms): 1,389 s on 16 vCPUs (Intel Xeon).", "LAK single point with spin, and hyperfine couplings, in VASP (167 atoms): 2,326 s on 16 vCPUs (AMD EPYC).", "HSE06 single point with spin, and hyperfine couplings, in VASP (167 atoms): 4,248 s on 32 vCPUs (AMD EPYC)."]}